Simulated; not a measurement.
{"material": "amorphous Ta₀.₇Sr₀.₃O₂.₀₅ on Ge", "family": "amorphous insulators on silicon, germanium and other cubic channels", "design": {"channel": "Ge", "host": "Ta", "guest": "Sr", "share": 0.3, "nitrogen": 0}, "what": "one periodic stack of amorphous Ta₀.₇Sr₀.₃O₂.₀₅ and Ge(001), with two interfaces", "formula": "Sr12Ta28Ge88O98", "method": "A stack is periodic, with two abrupt interfaces on Ge(001), and has no native oxide, interlayer, hydrogen or fixed charge. The insulator has just enough extra anions to take the electrons of the faces' cut bonds. The insulator was melted and quenched between the faces by the learned potential PET-MAD, with every mass set to 25 u, under restraints that keep the channel whole, its back bonds free of anions, the anions apart and the film unpolarised. Then r²SCAN relaxed it for up to about eight steps at one k-point, with the channel's inner planes held, and lined up the two sides by the potentials at their atoms. The insulator's edges are medians over 6 cells of the glass alone, which PET-MAD quenched and r²SCAN relaxed. They are from PBE0 with 1/ε∞ of exact exchange, in one snapshot of PET-MAD's zero-point and 300 K vibrations. The channel's edges are HSE06's at r²SCAN's lattice, with the valence edge raised as spin–orbit coupling raises r²SCAN's. The code is our DFT code, but for the channel's lattice and spin–orbit shift and the glass's ε∞, which are VASP's.", "check_against_measurements": {"summary": "This method failed its check, against internal photoemission from one group on 12 channels and photoemission from seven groups on silicon. Between channels, a change in the insulator's conduction edge over the channel's valence edge was 0.68 eV off (root mean square), where 0.5 was allowed and predicting no change gives 0.70. A change of insulator was 0.69 eV off for electrons, against 0.64, and 0.87 for holes, against 0.92. Without silica, both were about twice as far off as predicting no change. Against internal photoemission, the conduction edges of insulators other than silica lay 0.5 eV too low on silicon, on average, and 0.5 eV too high on germanium. Barriers for holes were 0.7 eV too high on average, and Al₂O₃'s and HfO₂'s on silicon 0.9 to 2.3 eV too high. Nine of the alloy channels weren't compared, SiGe among them. The channel's gap, which the barrier for electrons subtracts, is unchecked, as are the density, the permittivity and the bonds.", "properties": {}}, "caveats": ["The potential feels no long-range field, and it sets where the ions near the interface end up, and so the interface's dipole. Melting eight pairs again in r²SCAN moved their mean barriers by up to 0.7 eV, and the standard errors leave that out.", "A stack has a gap if r²SCAN gives it over 0.3 eV at its one k-point. The others are averaged in, and the mean is unsound if they are the majority.", "By our own rule, a cell is partly crystallised if its cations' strongest Bragg peak is over half a perfect crystal's. Glassy ones have 0.15 to 0.4 of it, and some lie between.", "The hybrid's gaps of these glasses can miss those of real films by about 2 eV either way. Silica's is 9.9 eV against a measured 8.9 (Afanas'ev and Stesmans, 2000)."], "this_stack": {"electron_barrier_ev": 2.111, "hole_barrier_ev": 3.4, "r2scan_gap_at_one_k_point_ev": 0.933}, "mean_of_all_stacks": {"electron_barrier_ev": 2.226, "hole_barrier_ev": 3.285, "percent_with_a_gap": 100.0}, "partly_crystallised": false, "strongest_bragg_peak_of_the_cations": 0.18, "mean_atom_of_the_channel_faces": {"bonds_to_insulator_anions": 2.125, "bonds_to_insulator_cations": 0.062, "bonds_along_the_face": 0.0, "share_with_under_four_bonds": 0.0}, "largest_force_left_ev_angstrom": 0.062, "quench_ps": 14.1, "structure_from_learned_potential": {"lattice_angstrom": [[11.361, 0.0, 0.0], [0.0, 11.361, 0.0], [0.0, 0.0, 33.82]], "sites_fractional": [["Ge", 0.9752, 0.9816, 0.4253], ["Ge", 0.2756, 0.2732, 0.427], ["Ge", 0.0312, 0.5204, 0.4169], ["Ge", 0.2196, 0.7288, 0.4146], ["Ge", 0.5167, 0.0255, 0.4253], ["Ge", 0.7231, 0.2409, 0.4254], ["Ge", 0.4829, 0.484, 0.4213], ["Ge", 0.7643, 0.7876, 0.4099], ["Ge", 0.1424, 0.3772, 0.3786], ["Ge", 0.3724, 0.1286, 0.3822], ["Ge", 0.1113, 0.8789, 0.378], ["Ge", 0.3706, 0.6216, 0.3778], ["Ge", 0.6245, 0.3764, 0.3789], ["Ge", 0.8729, 0.1301, 0.3835], ["Ge", 0.6203, 0.8993, 0.3747], ["Ge", 0.8777, 0.6275, 0.3781], ["Ge", 0.0022, 0.2529, 0.3398], ["Ge", 0.2499, 0.0007, 0.3388], ["Ge", 0.9984, 0.75, 0.3349], ["Ge", 0.254, 0.4995, 0.3341], ["Ge", 0.4979, 0.2491, 0.3375], ["Ge", 0.7563, 0.0126, 0.3353], ["Ge", 0.5, 0.7532, 0.3379], ["Ge", 0.7511, 0.5003, 0.3373], ["Ge", 0.125, 0.125, 0.2939], ["Ge", 0.375, 0.375, 0.2939], ["Ge", 0.125, 0.625, 0.2939], ["Ge", 0.375, 0.875, 0.2939], ["Ge", 0.625, 0.125, 0.2939], ["Ge", 0.875, 0.375, 0.2939], ["Ge", 0.625, 0.625, 0.2939], ["Ge", 0.875, 0.875, 0.2939], ["Ge", 0.0, 0.0, 0.2519], ["Ge", 0.25, 0.25, 0.2519], ["Ge", 0.0, 0.5, 0.2519], ["Ge", 0.25, 0.75, 0.2519], ["Ge", 0.5, 0.0, 0.2519], ["Ge", 0.75, 0.25, 0.2519], ["Ge", 0.5, 0.5, 0.2519], ["Ge", 0.75, 0.75, 0.2519], ["Ge", 0.125, 0.375, 0.21], ["Ge", 0.375, 0.125, 0.21], ["Ge", 0.125, 0.875, 0.21], ["Ge", 0.375, 0.625, 0.21], ["Ge", 0.625, 0.375, 0.21], ["Ge", 0.875, 0.125, 0.21], ["Ge", 0.625, 0.875, 0.21], ["Ge", 0.875, 0.625, 0.21], ["Ge", 0.0, 0.25, 0.168], ["Ge", 0.25, 0.0, 0.168], ["Ge", 0.0, 0.75, 0.168], ["Ge", 0.25, 0.5, 0.168], ["Ge", 0.5, 0.25, 0.168], ["Ge", 0.75, 0.0, 0.168], ["Ge", 0.5, 0.75, 0.168], ["Ge", 0.75, 0.5, 0.168], ["Ge", 0.125, 0.125, 0.126], ["Ge", 0.375, 0.375, 0.126], ["Ge", 0.125, 0.625, 0.126], ["Ge", 0.375, 0.875, 0.126], ["Ge", 0.625, 0.125, 0.126], ["Ge", 0.875, 0.375, 0.126], ["Ge", 0.625, 0.625, 0.126], ["Ge", 0.875, 0.875, 0.126], ["Ge", 0.0021, 0.0032, 0.0844], ["Ge", 0.2525, 0.2471, 0.0824], ["Ge", 0.0012, 0.503, 0.0851], ["Ge", 0.2558, 0.7427, 0.082], ["Ge", 0.5016, 0.0024, 0.0818], ["Ge", 0.7478, 0.252, 0.0853], ["Ge", 0.4905, 0.5107, 0.0826], ["Ge", 0.7462, 0.7521, 0.0819], ["Ge", 0.1197, 0.3737, 0.0445], ["Ge", 0.3853, 0.1332, 0.0378], ["Ge", 0.1351, 0.8818, 0.0448], ["Ge", 0.3625, 0.613, 0.033], ["Ge", 0.6284, 0.3901, 0.0468], ["Ge", 0.873, 0.1274, 0.0447], ["Ge", 0.6215, 0.8766, 0.0374], ["Ge", 0.8801, 0.6272, 0.0429], ["Ge", 0.9627, 0.2815, 0.0042], ["Ge", 0.2706, 0.9871, 0.9999], ["Ge", 0.9884, 0.7782, 0.0061], ["Ge", 0.2199, 0.4571, 0.9854], ["Ge", 0.5403, 0.2532, 0.0009], ["Ge", 0.7656, 0.0004, 0.9999], ["Ge", 0.4703, 0.7739, 0.9946], ["Ge", 0.7649, 0.492, 0.003], ["O", 0.9086, 0.4008, 0.8452], ["O", 0.1759, 0.8171, 0.5001], ["O", 0.5957, 0.64, 0.6645], ["O", 0.326, 0.8015, 0.4434], ["Ta", 0.4688, 0.138, 0.8789], ["O", 0.3483, 0.2207, 0.7474], ["Ta", 0.7117, 0.3149, 0.6931], ["Ta", 0.8481, 0.8419, 0.8156], ["O", 0.2021, 0.0503, 0.9579], ["Ta", 0.3137, 0.0477, 0.5846], ["Ta", 0.9639, 0.2606, 0.8721], ["O", 0.3962, 0.9686, 0.7727], ["Sr", 0.5189, 0.8244, 0.6326], ["O", 0.7481, 0.32, 0.4703], ["O", 0.5679, 0.6658, 0.8741], ["O", 0.9654, 0.5694, 0.5131], ["O", 0.5775, 0.6188, 0.7571], ["O", 0.5709, 0.2997, 0.9505], ["O", 0.7673, 0.7968, 0.9165], ["O", 0.1215, 0.6305, 0.4437], ["O", 0.116, 0.7637, 0.7289], ["O", 0.0279, 0.2187, 0.962], ["O", 0.7738, 0.5619, 0.894], ["O", 0.3739, 0.5924, 0.7071], ["Sr", 0.947, 0.9315, 0.9223], ["O", 0.8021, 0.0798, 0.6031], ["O", 0.7528, 0.7099, 0.8283], ["Sr", 0.3775, 0.8116, 0.8738], ["O", 0.1735, 0.5094, 0.8247], ["O", 0.0259, 0.0357, 0.4683], ["Ta", 0.5821, 0.6224, 0.8165], ["Ta", 0.3394, 0.8707, 0.4955], ["O", 0.782, 0.045, 0.9483], ["Sr", 0.5575, 0.3177, 0.5149], ["O", 0.3636, 0.2168, 0.5757], ["O", 0.2254, 0.1228, 0.8166], ["O", 0.1558, 0.0666, 0.5814], ["O", 0.8775, 0.8626, 0.7617], ["O", 0.0619, 0.109, 0.8926], ["O", 0.8897, 0.8899, 0.9911], ["O", 0.6108, 0.1417, 0.445], ["O", 0.2077, 0.6822, 0.8884], ["Ta", 0.5631, 0.9463, 0.7928], ["Ta", 0.1024, 0.0284, 0.8379], ["O", 0.748, 0.487, 0.6953], ["O", 0.7155, 0.9414, 0.8205], ["Ta", 0.7049, 0.6127, 0.5729], ["O", 0.9571, 0.5912, 0.6558], ["O", 0.3994, 0.3664, 0.4418], ["O", 0.5405, 0.395, 0.7005], ["O", 0.0791, 0.9576, 0.7854], ["Sr", 0.9266, 0.9014, 0.6149], ["O", 0.4685, 0.5135, 0.8229], ["Sr", 0.6434, 0.3023, 0.8069], ["O", 0.9242, 0.3129, 0.5271], ["O", 0.5559, 0.1129, 0.7869], ["O", 0.4628, 0.0023, 0.8481], ["O", 0.3223, 0.8944, 0.6069], ["Ta", 0.6656, 0.6783, 0.9211], ["Ta", 0.6482, 0.1294, 0.6104], ["O", 0.6891, 0.9386, 0.6631], ["O", 0.7923, 0.5556, 0.4554], ["O", 0.6148, 0.2245, 0.8769], ["O", 0.3185, 0.0032, 0.5284], ["O", 0.9207, 0.9498, 0.6953], ["Ta", 0.3663, 0.6269, 0.5655], ["Sr", 0.3143, 0.4107, 0.8654], ["Ta", 0.6735, 0.6232, 0.4822], ["Sr", 0.3413, 0.7642, 0.7529], ["O", 0.7683, 0.4974, 0.6093], ["O", 0.7145, 0.5046, 0.8177], ["O", 0.9982, 0.7785, 0.5589], ["Sr", 0.0926, 0.1625, 0.5176], ["O", 0.6127, 0.2024, 0.6611], ["O", 0.3562, 0.8403, 0.6847], ["O", 0.3603, 0.877, 0.9775], ["O", 0.5234, 0.0291, 0.5965], ["O", 0.9511, 0.918, 0.85], ["Sr", 0.1763, 0.6358, 0.6668], ["O", 0.3249, 0.1884, 0.9015], ["O", 0.8289, 0.2276, 0.9029], ["O", 0.3718, 0.4606, 0.5557], ["O", 0.8444, 0.2832, 0.6654], ["O", 0.6549, 0.7459, 0.4464], ["O", 0.6571, 0.1487, 0.9919], ["Sr", 0.3951, 0.249, 0.6799], ["Ta", 0.0753, 0.6968, 0.5228], ["Ta", 0.1704, 0.1986, 0.9322], ["O", 0.1163, 0.843, 0.6468], ["O", 0.2274, 0.2318, 0.472], ["O", 0.4066, 0.756, 0.5286], ["Ta", 0.1043, 0.6121, 0.9292], ["O", 0.1114, 0.3233, 0.8924], ["O", 0.2606, 0.5379, 0.9403], ["Ta", 0.0492, 0.9074, 0.7334], ["O", 0.9637, 0.6824, 0.8203], ["O", 0.8679, 0.8694, 0.4379], ["O", 0.5111, 0.7856, 0.8085], ["O", 0.1918, 0.93, 0.8664], ["Ta", 0.2757, 0.352, 0.5868], ["O", 0.3046, 0.0867, 0.6442], ["O", 0.0049, 0.5839, 0.886], ["O", 0.2497, 0.3124, 0.9643], ["O", 0.4643, 0.9612, 0.4694], ["O", 0.2833, 0.3891, 0.6388], ["O", 0.5516, 0.0679, 0.9231], ["O", 0.6382, 0.9059, 0.7448], ["O", 0.05, 0.7497, 0.9558], ["O", 0.1647, 0.9992, 0.7083], ["Ta", 0.7996, 0.5997, 0.6579], ["O", 0.5266, 0.7456, 0.9467], ["Ta", 0.1302, 0.6551, 0.8375], ["O", 0.5362, 0.53, 0.4706], ["Ta", 0.6805, 0.1765, 0.9311], ["O", 0.9795, 0.4144, 0.4515], ["O", 0.9735, 0.1671, 0.8283], ["O", 0.0655, 0.5055, 0.9702], ["Ta", 0.7661, 0.8891, 0.7067], ["O", 0.6956, 0.5804, 0.9672], ["O", 0.8476, 0.371, 0.9829], ["O", 0.6456, 0.2522, 0.5753], ["O", 0.338, 0.6551, 0.6159], ["O", 0.763, 0.7219, 0.6106], ["Sr", 0.8989, 0.3082, 0.5991], ["Ta", 0.8738, 0.429, 0.4949], ["O", 0.2019, 0.6246, 0.5487], ["Ta", 0.3745, 0.1323, 0.7896], ["O", 0.729, 0.2633, 0.7428], ["Ta", 0.2456, 0.9328, 0.6609], ["O", 0.2365, 0.7466, 0.8125], ["O", 0.7189, 0.7155, 0.5273], ["O", 0.725, 0.4916, 0.5276], ["O", 0.7927, 0.735, 0.6944], ["Ta", 0.5311, 0.5586, 0.7068], ["O", 0.1226, 0.3321, 0.574], ["Ta", 0.852, 0.5592, 0.8475], ["O", 0.5433, 0.6217, 0.5759], ["O", 0.4269, 0.2428, 0.832]]}, "structure_after_r2scan": {"lattice_angstrom": [[11.361, 0.0, 0.0], [0.0, 11.361, 0.0], [0.0, 0.0, 33.82]], "sites_fractional": [["Ge", 0.9762, 0.9838, 0.4227], ["Ge", 0.2765, 0.2694, 0.4266], ["Ge", 0.0272, 0.5193, 0.4176], ["Ge", 0.218, 0.7292, 0.4151], ["Ge", 0.5145, 0.0229, 0.4227], ["Ge", 0.7214, 0.2377, 0.4212], ["Ge", 0.4795, 0.4838, 0.4181], ["Ge", 0.7695, 0.7891, 0.4101], ["Ge", 0.1417, 0.3779, 0.3798], ["Ge", 0.3696, 0.1262, 0.3812], ["Ge", 0.1119, 0.8784, 0.3778], ["Ge", 0.3649, 0.6207, 0.3771], ["Ge", 0.6234, 0.378, 0.3772], ["Ge", 0.8716, 0.1277, 0.3816], ["Ge", 0.6224, 0.8953, 0.3747], ["Ge", 0.8753, 0.6257, 0.379], ["Ge", 0.0018, 0.2532, 0.339], ["Ge", 0.249, 0.9989, 0.3374], ["Ge", 0.9977, 0.7485, 0.3351], ["Ge", 0.2515, 0.4971, 0.3334], ["Ge", 0.4965, 0.2481, 0.3367], ["Ge", 0.7544, 0.0105, 0.3342], ["Ge", 0.4988, 0.752, 0.3374], ["Ge", 0.7515, 0.5005, 0.3362], ["Ge", 0.125, 0.125, 0.2939], ["Ge", 0.375, 0.375, 0.2939], ["Ge", 0.125, 0.625, 0.2939], ["Ge", 0.375, 0.875, 0.2939], ["Ge", 0.625, 0.125, 0.2939], ["Ge", 0.875, 0.375, 0.2939], ["Ge", 0.625, 0.625, 0.2939], ["Ge", 0.875, 0.875, 0.2939], ["Ge", 0.0, 0.0, 0.2519], ["Ge", 0.25, 0.25, 0.2519], ["Ge", 0.0, 0.5, 0.2519], ["Ge", 0.25, 0.75, 0.2519], ["Ge", 0.5, 0.0, 0.2519], ["Ge", 0.75, 0.25, 0.2519], ["Ge", 0.5, 0.5, 0.2519], ["Ge", 0.75, 0.75, 0.2519], ["Ge", 0.125, 0.375, 0.21], ["Ge", 0.375, 0.125, 0.21], ["Ge", 0.125, 0.875, 0.21], ["Ge", 0.375, 0.625, 0.21], ["Ge", 0.625, 0.375, 0.21], ["Ge", 0.875, 0.125, 0.21], ["Ge", 0.625, 0.875, 0.21], ["Ge", 0.875, 0.625, 0.21], ["Ge", 0.0, 0.25, 0.168], ["Ge", 0.25, 0.0, 0.168], ["Ge", 0.0, 0.75, 0.168], ["Ge", 0.25, 0.5, 0.168], ["Ge", 0.5, 0.25, 0.168], ["Ge", 0.75, 0.0, 0.168], ["Ge", 0.5, 0.75, 0.168], ["Ge", 0.75, 0.5, 0.168], ["Ge", 0.125, 0.125, 0.126], ["Ge", 0.375, 0.375, 0.126], ["Ge", 0.125, 0.625, 0.126], ["Ge", 0.375, 0.875, 0.126], ["Ge", 0.625, 0.125, 0.126], ["Ge", 0.875, 0.375, 0.126], ["Ge", 0.625, 0.625, 0.126], ["Ge", 0.875, 0.875, 0.126], ["Ge", 0.0032, 0.9996, 0.0845], ["Ge", 0.2532, 0.2453, 0.0825], ["Ge", 0.0018, 0.5011, 0.085], ["Ge", 0.2581, 0.7397, 0.0827], ["Ge", 0.5036, 0.9986, 0.0821], ["Ge", 0.7496, 0.2476, 0.0855], ["Ge", 0.4915, 0.5093, 0.0836], ["Ge", 0.747, 0.7487, 0.0824], ["Ge", 0.1113, 0.3629, 0.0442], ["Ge", 0.383, 0.1269, 0.038], ["Ge", 0.1328, 0.8733, 0.0446], ["Ge", 0.3542, 0.5994, 0.0345], ["Ge", 0.6242, 0.3816, 0.0476], ["Ge", 0.8687, 0.1163, 0.0442], ["Ge", 0.6163, 0.8643, 0.0377], ["Ge", 0.8768, 0.6189, 0.0422], ["Ge", 0.9563, 0.2665, 0.0031], ["Ge", 0.2714, 0.9766, 0.0016], ["Ge", 0.9861, 0.7682, 0.0057], ["Ge", 0.1987, 0.4391, 0.9844], ["Ge", 0.5397, 0.2421, 0.0018], ["Ge", 0.7584, 0.9853, 0.0017], ["Ge", 0.4636, 0.7569, 0.9971], ["Ge", 0.7615, 0.4778, 0.0042], ["O", 0.8866, 0.3626, 0.8443], ["O", 0.1779, 0.8185, 0.4958], ["O", 0.5906, 0.6189, 0.6658], ["O", 0.3324, 0.798, 0.4414], ["Ta", 0.4554, 0.1022, 0.8771], ["O", 0.3401, 0.1782, 0.7443], ["Ta", 0.6933, 0.2794, 0.6864], ["Ta", 0.8343, 0.7962, 0.8154], ["O", 0.2051, 0.0409, 0.9591], ["Ta", 0.2927, 0.0311, 0.5854], ["Ta", 0.9499, 0.2261, 0.8718], ["O", 0.3837, 0.9271, 0.7717], ["Sr", 0.4906, 0.7946, 0.6321], ["O", 0.75, 0.3114, 0.4668], ["O", 0.5484, 0.6256, 0.875], ["O", 0.9586, 0.563, 0.5092], ["O", 0.5727, 0.5723, 0.7578], ["O", 0.5653, 0.2792, 0.9502], ["O", 0.7515, 0.765, 0.9125], ["O", 0.111, 0.6363, 0.4461], ["O", 0.0972, 0.7306, 0.7272], ["O", 0.0211, 0.2021, 0.9607], ["O", 0.7538, 0.5243, 0.8954], ["O", 0.3704, 0.5634, 0.7064], ["Sr", 0.9203, 0.9041, 0.92], ["O", 0.7577, 0.0295, 0.5955], ["O", 0.7318, 0.6656, 0.8281], ["Sr", 0.3537, 0.7639, 0.8695], ["O", 0.1381, 0.4633, 0.8146], ["O", 0.0288, 0.0448, 0.4645], ["Ta", 0.559, 0.5796, 0.8168], ["Ta", 0.3402, 0.8684, 0.4941], ["O", 0.7603, 0.016, 0.9488], ["Sr", 0.5443, 0.2898, 0.5016], ["O", 0.3475, 0.203, 0.5891], ["O", 0.2156, 0.085, 0.8156], ["O", 0.1387, 0.0612, 0.5761], ["O", 0.862, 0.8201, 0.762], ["O", 0.0548, 0.0799, 0.8919], ["O", 0.8851, 0.8779, 0.991], ["O", 0.6065, 0.1428, 0.4416], ["O", 0.1977, 0.6105, 0.8829], ["Ta", 0.5521, 0.9008, 0.7917], ["Ta", 0.0888, 0.9937, 0.837], ["O", 0.7327, 0.452, 0.6923], ["O", 0.6993, 0.8961, 0.8206], ["Ta", 0.6888, 0.5938, 0.5713], ["O", 0.9453, 0.5242, 0.6482], ["O", 0.4041, 0.3616, 0.4388], ["O", 0.5263, 0.3636, 0.6949], ["O", 0.0644, 0.9251, 0.7845], ["Sr", 0.9019, 0.8739, 0.6053], ["O", 0.4275, 0.4937, 0.8214], ["Sr", 0.6734, 0.2395, 0.8048], ["O", 0.9137, 0.3171, 0.5294], ["O", 0.5477, 0.0676, 0.785], ["O", 0.4494, 0.9628, 0.8483], ["O", 0.2857, 0.8733, 0.6048], ["Ta", 0.648, 0.6495, 0.9211], ["Ta", 0.6163, 0.1022, 0.6019], ["O", 0.6707, 0.885, 0.6628], ["O", 0.7857, 0.5509, 0.4539], ["O", 0.6049, 0.1837, 0.8751], ["O", 0.3224, 0.9965, 0.5296], ["O", 0.8965, 0.9253, 0.6977], ["Ta", 0.3552, 0.6133, 0.56], ["Sr", 0.2852, 0.3582, 0.8511], ["Ta", 0.6678, 0.6221, 0.4806], ["Sr", 0.3167, 0.729, 0.7515], ["O", 0.7391, 0.4689, 0.6072], ["O", 0.6839, 0.4563, 0.8215], ["O", 0.9959, 0.7714, 0.5493], ["Sr", 0.0848, 0.1708, 0.5143], ["O", 0.5893, 0.1766, 0.6534], ["O", 0.3216, 0.8002, 0.6815], ["O", 0.3596, 0.8654, 0.98], ["O", 0.4886, 0.9983, 0.5969], ["O", 0.9361, 0.88, 0.8481], ["Sr", 0.168, 0.6013, 0.6645], ["O", 0.3119, 0.165, 0.8976], ["O", 0.8171, 0.1943, 0.9035], ["O", 0.3683, 0.4461, 0.5541], ["O", 0.8224, 0.2505, 0.6565], ["O", 0.6625, 0.7518, 0.4476], ["O", 0.651, 0.1325, 0.9928], ["Sr", 0.3723, 0.2231, 0.6757], ["Ta", 0.0733, 0.6903, 0.5129], ["Ta", 0.1634, 0.1793, 0.9307], ["O", 0.0813, 0.8136, 0.6452], ["O", 0.2426, 0.2295, 0.4736], ["O", 0.4027, 0.7471, 0.5259], ["Ta", 0.0877, 0.5896, 0.928], ["O", 0.0975, 0.2956, 0.8886], ["O", 0.2436, 0.5557, 0.9523], ["Ta", 0.029, 0.8737, 0.733], ["O", 0.939, 0.6408, 0.817], ["O", 0.8762, 0.8676, 0.4375], ["O", 0.4923, 0.7439, 0.8075], ["O", 0.1723, 0.89, 0.8654], ["Ta", 0.2716, 0.3473, 0.5886], ["O", 0.2711, 0.0568, 0.6457], ["O", 0.9828, 0.5643, 0.8833], ["O", 0.2397, 0.3054, 0.9588], ["O", 0.4627, 0.9628, 0.4676], ["O", 0.2591, 0.3898, 0.6404], ["O", 0.5291, 0.046, 0.9249], ["O", 0.6247, 0.8548, 0.7443], ["O", 0.0351, 0.7284, 0.9542], ["O", 0.1417, 0.9668, 0.7077], ["Ta", 0.791, 0.5631, 0.6549], ["O", 0.518, 0.7231, 0.9489], ["Ta", 0.1048, 0.6052, 0.8338], ["O", 0.5289, 0.536, 0.4669], ["Ta", 0.6633, 0.1491, 0.931], ["O", 0.9769, 0.4066, 0.4504], ["O", 0.9534, 0.1288, 0.8284], ["O", 0.0456, 0.4673, 0.9613], ["Ta", 0.7532, 0.8426, 0.7054], ["O", 0.688, 0.5607, 0.9681], ["O", 0.8392, 0.3549, 0.9835], ["O", 0.6041, 0.212, 0.5628], ["O", 0.3139, 0.6364, 0.6099], ["O", 0.7674, 0.6892, 0.6092], ["Sr", 0.923, 0.3353, 0.6023], ["Ta", 0.8661, 0.4238, 0.493], ["O", 0.1967, 0.6118, 0.5389], ["Ta", 0.366, 0.0911, 0.7869], ["O", 0.7147, 0.2195, 0.7351], ["Ta", 0.2138, 0.8996, 0.6588], ["O", 0.2094, 0.7052, 0.811], ["O", 0.7044, 0.7061, 0.5286], ["O", 0.7143, 0.4848, 0.5248], ["O", 0.808, 0.6938, 0.6918], ["Ta", 0.5265, 0.5262, 0.7058], ["O", 0.1235, 0.3291, 0.5711], ["Ta", 0.8263, 0.5214, 0.8482], ["O", 0.5289, 0.6157, 0.5775], ["O", 0.4217, 0.2016, 0.8283]]}, "definitions": "The barrier for holes is the channel's valence edge less the insulator's, and that for electrons is the insulator's conduction edge less the channel's. By our own rule, the glass's valence edge passes over one filled level for every 20 anions, which in oxides usually puts it 0.2 to 0.7 eV under the highest, and with nitrogen can put it further. Its conduction edge passes over up to as many empty levels that are spread over fewer than ten atoms.", "run_times": ["r²SCAN and HSE06 on the channel's crystal in our DFT code (8 atoms): 44 s on 16 vCPUs (Intel Xeon).", "melt, quench and vibrations of the glass with PET-MAD, 6 runs (97 atoms): 880 to 2,720 s each on 4 vCPUs (AMD EPYC, Intel Xeon).", "r²SCAN relaxation of the glass in our DFT code, 6 runs (97 atoms): 278 to 784 s each on 16 vCPUs (AMD EPYC, Intel Xeon).", "levels of the glass in our DFT code, once with HSE06 and twice with dielectric-dependent PBE0, 6 runs (97 atoms): 227 to 385 s each on 16 vCPUs (AMD EPYC, Intel Xeon).", "melt and quench of the insulator on the channel with PET-MAD, 10 runs (226 atoms): 531 to 2,724 s each on 16 vCPUs (AMD EPYC, Intel Xeon).", "r²SCAN relaxation of the stack in our DFT code, 10 runs (226 atoms): 193 to 867 s each on 16 vCPUs (AMD EPYC, Intel Xeon)."]}